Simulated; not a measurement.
{"formula": "Pt2AuSi4", "space_group": "R-3m", "property": "orbital make-up of the electronic states", "method": {"name": "r²SCAN, with Löwdin's projections of the states", "program": "our DFT code", "known_error": "In our tests on 61 crystals, our DFT code and VASP agreed within 0.05 eV on a centre and 1 point on a share nine times in ten, but another choice of orbitals often changes a share by 10 to 60% of itself, and typically moves a centre by 0.1 eV, or by 0.3 for an early metal's d and 0.7 for a metal's p."}, "notes": ["Our DFT code projects the states on free atoms' orbitals, made orthogonal by Löwdin's method, and our own script averages over energy, so counts and shares are approximate.", "A shell's centre is the mean energy of the middle 80% of its filled states, over all its element's atoms, and its marks are the means around their 10% and 90% points. Its count includes its share of the bonds, so a formally empty shell has one too.", "Energies are from the Fermi level, and states are counted down to −12 eV, or −17 for Si 3p. A shell may have gaps between its marks, so its centre is a mean and needn't be a level. Weight in a distant band can pull a mark far out, and the centre too.", "Densities of states are of both spins, and are converged to about 5%, except beside narrow peaks and in dips. Those at the Fermi level are averaged over about 0.1 eV, so beside a steep edge they take in its tail.", "The rest of the states lies in shells that aren't named, such as most elements' outer s, or in no orbital, as between the atoms. Most metals' empty p shells aren't projected on, so their neighbours' counts and shares take in part of that weight.", "These states are calculated without spin–orbit coupling, which would split Au 5d and Pt 5d."], "values": {"filled_shells": {"Pt 5d": {"electrons_per_atom": 8.9, "centre_eV": -5.3, "lower_mark_eV": -7.8, "upper_mark_eV": -2.9}, "Au 5d": {"electrons_per_atom": 9.5, "centre_eV": -5.29, "lower_mark_eV": -7.1, "upper_mark_eV": -3.5}, "Si 3p": {"electrons_per_atom": 2.7, "centre_eV": -4.56, "lower_mark_eV": -8.9, "upper_mark_eV": -0.9}}, "states_at_the_fermi_level_per_eV_per_atom": 0.23, "mean_states_per_eV_per_atom_in_ranges_from_the_fermi_level": {"−1.5 to 0 eV": 0.31, "−0.3 to 0 eV": 0.27, "0 to 0.3 eV": 0.22, "0 to 1.5 eV": 0.26}, "shares_at_the_fermi_level_percent": {"Si 3p": 55, "Pt 5d": 15, "Au 5d": 7, "the rest": 23}, "states_at_the_fermi_level_per_eV_per_atom_of_its_element": {"Pt 5d": 0.13, "Au 5d": 0.11, "Si 3p": 0.22}}, "structure": {"cell": {"a": 3.946, "c": 25.863}, "sites": [["Pt", "6c", 0, 0, 0.1038], ["Au", "3a", 0, 0, 0], ["Si", "6c", 0, 0, 0.1977], ["Si", "6c", 0, 0, 0.3929]], "relaxed_in": "r²SCAN", "starting_structure": "a calculated one from the Alexandria database"}, "ground_state": {"method": "r²SCAN", "program": "our DFT code", "energy_above_hull_meV_per_atom": 51, "magnetic_order": "none"}, "notes_on_the_results": {"notes": ["Within 1.5 eV of the Fermi level the density of states, per eV and atom and averaged over about 0.1 eV, is highest (0.47) at the lower end of that range. Within 1.5 eV of the Fermi level it is lowest (0.20) at the upper end of that range."]}, "run_times": {"this_property": ["Our DFT code, r²SCAN single point with density of states (7 atoms, 11×11×11 k-mesh, 19×19×19 k-mesh for the density of states): 18 s on 16 vCPUs (AMD EPYC)."]}}